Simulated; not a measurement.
{"formula": "CaSb2", "space_group": "Cmcm", "property": "orbital make-up of the electronic states", "method": {"name": "r²SCAN+rVV10, with Löwdin's projections of the states", "program": "our DFT code", "known_error": "In our tests on 61 crystals, our DFT code and VASP agreed within 0.05 eV on a centre and 1 point on a share nine times in ten, but another choice of orbitals often changes a share by 10 to 60% of itself, and typically moves a centre by 0.1 eV, or by 0.3 for an early metal's d and 0.7 for a metal's p."}, "notes": ["Our DFT code projects the states on free atoms' orbitals, made orthogonal by Löwdin's method, and our own script averages over energy, so counts and shares are approximate.", "A shell's centre is the mean energy of the middle 80% of its filled states, over all its element's atoms, and its marks are the means around their 10% and 90% points. Its count includes its share of the bonds, so a formally empty shell has one too.", "Energies are from the Fermi level, and states are counted down to −17 eV. A shell may have gaps between its marks, so its centre is a mean and needn't be a level. Weight in a distant band can pull a mark far out, and the centre too.", "Densities of states are of both spins, and are converged to about 5%, except beside narrow peaks and in dips. Those at the Fermi level are averaged over about 0.1 eV, so beside a steep edge they take in its tail.", "The rest of the states lies in shells that aren't named, such as most elements' outer s, or in no orbital, as between the atoms. Most metals' empty p shells aren't projected on, so their neighbours' counts and shares take in part of that weight.", "The empty d shell of Ca is projected on for the shares, and not for the counts.", "The d shell of Ca is wide enough to take in part of the neighbours' states, so its weight at the Fermi level can be too high.", "These states are calculated without spin–orbit coupling, which would split Sb 5p."], "values": {"filled_shells": {"Sb 5s": {"electrons_per_atom": 1.8, "centre_eV": -9.31, "lower_mark_eV": -11.4, "upper_mark_eV": -4.8}, "Sb 5p": {"electrons_per_atom": 3.8, "centre_eV": -2.81, "lower_mark_eV": -6.1, "upper_mark_eV": -0.9}}, "states_at_the_fermi_level_per_eV_per_atom": 0.22, "mean_states_per_eV_per_atom_in_ranges_from_the_fermi_level": {"−1.5 to 0 eV": 0.45, "−0.3 to 0 eV": 0.25, "0 to 0.3 eV": 0.24, "0 to 1.5 eV": 0.44}, "shares_at_the_fermi_level_percent": {"Sb 5p": 74, "Ca 3d": 16, "Sb 5s": 6, "the rest": 4}, "states_at_the_fermi_level_per_eV_per_atom_of_its_element": {"Ca 3d": 0.11, "Sb 5s": 0.02, "Sb 5p": 0.25}}, "structure": {"cell": {"a": 4.602, "b": 17.273, "c": 4.241}, "sites": [["Ca", "4c", 0, 0.1066, 0.25], ["Sb", "4c", 0, 0.4412, 0.25], ["Sb", "4c", 0, 0.7437, 0.25]], "relaxed_in": "r²SCAN+rVV10", "starting_structure": "a calculated one from the Alexandria database"}, "ground_state": {"method": "r²SCAN+rVV10", "program": "our DFT code", "energy_above_hull_meV_per_atom": 0, "magnetic_order": "none"}, "notes_on_the_results": {"notes": ["Within 1.5 eV of the Fermi level the density of states, per eV and atom and averaged over about 0.1 eV, is highest (0.73) at −1.35 eV. Within 1.5 eV of the Fermi level it is lowest (0.22) at the Fermi level."]}, "run_times": {"this_property": ["Our DFT code, r²SCAN+rVV10 single point with density of states, 2 runs (6 atoms, 576 k-points, 3,600-point k-mesh for the density of states): 29 to 36 s each on 16 vCPUs (AMD EPYC).", "Of these, the runs added for the analysis of the shells (methods run: r²SCAN+rVV10) used 7.7 vCPU-minutes.", "Of these, the runs added for the analysis of the Fermi level (methods run: r²SCAN+rVV10) used 9.6 vCPU-minutes.", "A calculation may also rest on runs that weren't added for it."]}}